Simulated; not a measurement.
{"formula": "AuAl", "space_group": "Pnma", "property": "Seebeck coefficient against doping and temperature", "of": {"carriers": "electrons"}, "method": {"name": "Boltzmann equation at a constant relaxation time, on r²SCAN's bands with spin–orbit coupling", "program": "The DFT code and BoltzTraP2 26.3.1", "known_error": "In our tests on six undoped semimetals at 300 K, it had the wrong sign in four, and missed the measured coefficients by 9 to 177 μV/K. In later tests with the DFT code on ScAs and WSi₂, whose bands overlap by over 1 eV, it had the right signs, and missed their small coefficients by up to 7 μV/K. Our only test on a doped crystal whose bands overlap by over 0.1 eV in r²SCAN was Cu₃SbSe₄, which is really a semiconductor, and there it missed measured coefficients by up to 340 μV/K."}, "notes": ["Each mass is that of one parabolic band with as many electrons and the same conductivity or Seebeck coefficient. Those are of the electrons alone, and count the undoped crystal's own among them. The Seebeck mass is null where no such band was found.", "The values without an axis are for grains of all orientations side by side.", "While one sign of carrier conducts, the coefficient depends on how the relaxation time changes with energy, and not on its length. The second set of values has scattering in proportion to the density of states, which in doped crystals missed measurements by more, nearly always falling short, and sometimes had the wrong sign. Among undoped semimetals it had the measured sign in CoSi, NbP, NbAs, TaAs and ScAs, but on r²SCAN's bands not in Fe₂VAl.", "Doping only moves the Fermi level in the static crystal's bands, which is crude at 10²¹ per cm³. Phonon drag and polarons are left out, and whether the crystal can be so doped or so heated isn't calculated."], "caution": "Some of these results are doubtful; see the notes after them.", "structure": {"cell": {"a": 6.196, "b": 3.567, "c": 6.246}, "sites": [["Au", "4c", 0.0077, 0.25, 0.1875], ["Al", "4c", 0.1767, 0.25, 0.5737]], "relaxed_in": "r²SCAN", "starting_structure": "a calculated one from the Materials Project"}, "values": {"seebeck_coefficient_microvolt_per_K": null}, "ground_state": {"method": "r²SCAN", "program": "dft", "energy_above_hull_meV_per_atom": 5, "magnetic_order": "none"}, "notes_on_the_results": {"notes": ["The interpolation misses further points by about 27 meV, which is more than our check allows. So the figures are only a guide, and aren't counted as this crystal's values.", "The undoped crystal's own electrons and holes change the coefficient by 10 μV/K or more up to 10²¹ per cm³ at 300 K, up to 10²¹ at 600 K and up to 10²¹ at 900 K, and the second set's often at heavier doping and lower temperature too. Those values, of which some even have their sign reversed, hang on the overlap, and on giving electrons and holes the same relaxation time. r²SCAN can close a real gap.", "The bands have an overlap of 3.03 eV, against an overlap of 3.03 eV without spin–orbit coupling. A narrow gap or an overlap can change much with the method, and these results with it.", "Within 0.3 eV of their bottom, the conduction bands have minima at a point near k = (0, 0.44, 0) (2 valleys), at a point near k = (0, 0.45, 0.33) (4 valleys, 0.11 eV higher), at the zone-boundary point k = (0, 0.5, 0.5) (one valley, shared by 2 bands, 0.13 eV higher) and at the zone-boundary point k = (0, 0.5, 0) (one valley, 0.30 eV higher). Here k is in the reciprocal axes of the conventional cell. Valleys with a barrier of under 15 meV between them count as one.", "BoltzTraP2 interpolated the bands from 812 k-points that symmetry leaves distinct, and misses further points in and around the overlap by about 27 meV.", "If the real crystal has a gap, even HSE06 may leave it too narrow or closed, since the structure was relaxed without one, which can move the bonds that set it.", "The undoped values hang on the overlap, and the coefficient above all on the assumption that electrons and holes have the same relaxation time. At 300, 600 and 900 K the two sets disagree even in its sign, so the bands alone don't settle it.", "The highest power factor is sought among the dopings of 10¹⁷ to 10²¹ per cm³ that give the coefficient the carriers' own sign, and leave the Fermi level within 0.5 eV of the overlap. At 300, 600 and 900 K it is still rising at one of those limits. At 300, 600 and 900 K its coefficient is under 100 μV/K in size, so the carriers' own conduction of heat would leave a poor thermoelectric.", "The remaining notes are on the crystal's structure and ground state.", "The crystal's relaxation began in space group P2_1/m with 8 atoms in the primitive cell, and ended within 0.03 Å of the higher symmetry of space group Pnma."]}, "run_times": {"this_property": ["r²SCAN+SOC single point with band energies, 4 runs (8 atoms, 400 k-points): from 15 s (bands at 60 k-points) to 55 s (bands at 256 k-points) on 16 vCPUs, summing to 2.2 min.", "BoltzTraP2, band interpolation and Boltzmann transport (8 atoms, 10 bands, 812 irreducible k-points): 32 s on 4 vCPUs (Intel Xeon).", "BoltzTraP2, band interpolation and search for valleys (8 atoms, 10 bands, 812 irreducible k-points): 25 s on 4 vCPUs (Intel Xeon).", "Together these used 38 vCPU-minutes."]}}